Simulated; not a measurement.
{"series": "Si on the C site of 4H-SiC in a stack of nitrided SiO₂ on the polar faces of 4H-SiC, by its depth at interface 1, the Si face, (0001), of 4H-SiC under nitrided SiO₂", "what_changes": "its depth, and with it the local bonds and strain, and the potential of any built-in field, which in a glass is an accident of this small cell", "about": "These values are gathered from the members' own records, and the series may have further members that aren't given here. A pair of members is compared in the methods that have both. The methods disagree on it if two put it in opposite orders, each by more than any stated margin, and it's otherwise too close to tell if one is within that margin. Signs are counted likewise. A percentage is null where the mean size is within the margin. Agreement between methods doesn't show that they're right.", "quantities": [{"quantity": "the level +2/+1, in eV over the valence edge of 4H-SiC", "methods_and_checks": ["Plane-wave PAW DFT, with waves that fade out about a cutoff of 510 eV and end at 561, the one k-point (¼, ¼, ¼) and 0.01 eV of Gaussian smearing. The meta-GGA r²SCAN and the screened hybrid HSE06 each relaxed all the atoms, at a fixed lattice. Each cell is a periodic stack of 200 to 350 atoms or so, and a charge's images are corrected for in a model of layered dielectrics. Each charge has the lowest form that a search found near that site with the charge kept at the defect. Where a level lies outside the stack's gap, one of its charges is only metastable, and may lie several eV over a form that gives its carrier to the bands. A layer's band edges are calculated apart, in the same functional on a k-mesh, and lined up by the potential at its inner atoms. They are the bulk material's, and lack a thin layer's confinement, though a monolayer's are those of the lone sheet. A crystal's have r²SCAN's shift from spin–orbit coupling, which nothing else has, and a glass's lie in the tails of its bands. Against 10 measured levels of dangling bonds at Si and SiC under SiO₂, HSE06 was 0.58 eV off on average (28% of the gap). That failed our check, as it did no better between like cases than predicting no change. On Si its +1/0 levels were on average 0.31 eV too low (28%), and its 0/−1 levels 0.13 eV too high (12%). On SiC those of a C adatom over a second-layer C, which may not be the measured centre, were 2.01 eV too high (62%). On the hollow site, which was tried afterwards, its +1/0 level was 0.43 eV too low (13%), and its 0/−1 level 0.92 eV too high (28%). Against 46 measured levels of main-group defects in bulk crystals, placed in the middle of such stacks' channels, HSE06 gave a value for 43, and was 0.13 eV off on average (7% of the gap). That missed our marks, but beat predicting no change between like cases. Against 24 measured levels of transition metals placed likewise, HSE06 was 0.18 eV off on average (13% of the gap). That passed our check. Against 9 measured levels in insulators, which are less surely assigned, HSE06 gave a value for 7, and was 0.54 eV off on average (8% of the insulator's calculated gap), mostly too low. That missed our marks, but beat predicting no change between like cases. Against 36 measured valence offsets at insulators, HSE06 was 0.73 eV off on average (36% of their size), mostly too low. That missed our marks, but beat predicting no change between like cases. HSE06's isotropic hyperfine couplings were a median of 22% from 9 measured ones. That missed our marks, but beat predicting no change between like cases."], "members": [{"member": "6.4 Å into the 4H-SiC from interface 1, the Si face, (0001), of 4H-SiC under nitrided SiO₂ (at C91, which was bonded to four Si)", "HSE06": -0.09, "HISS": 0.0, "TASK": -0.31, "r²SCAN": -0.27}, {"member": "3.8 Å into the 4H-SiC from interface 1, the Si face, (0001), of 4H-SiC under nitrided SiO₂ (at C131, which was bonded to four Si)", "HSE06": -0.28, "HISS": -0.26, "TASK": -0.47}, {"member": "0.7 Å into the 4H-SiC from interface 1, the Si face, (0001), of 4H-SiC under nitrided SiO₂ (at C156, which was bonded to four Si)", "note": "In HSE06 these atoms have left their sites in the clean stack, by up to 3.0 Å: in charge +4 and +3, Si284; in charge +2, +1 and 0, Si284 and N185. The energies and levels of such a charge include that rearrangement. In HSE06's charge +4 and +3 the defect's rebonding has left Si166 short of a bond, about 5 Å away and 1.2 Å into the 4H-SiC from interface 1, the Si face, (0001), of 4H-SiC under nitrided SiO₂. A carrier on such an atom counts as staying at the defect, but the place given and the model of the images don't follow it there. A cell of twice the area moves HSE06's energy of charge +4 by -0.23 eV, so the values aren't converged to better than that.", "HSE06": 0.02, "HISS": 0.21, "TASK": -0.47, "r²SCAN": -0.41}], "agreement": {"margin": 0.05, "HISS against HSE06": {"on_each_member's_sign": {"agree": 1, "disagree": 0, "too_close_to_tell": 2}, "on_each_pair's_order": {"agree": 3, "disagree": 0}, "mean_difference": 0.1, "mean_absolute_difference_as_percent_of_the_mean_size": 76.9, "mean_absolute_difference_in_changes_between_members_as_percent_of_their_mean_size": 56.7}, "TASK against HSE06": {"on_each_member's_sign": {"agree": 2, "disagree": 0, "too_close_to_tell": 1}, "on_each_pair's_order": {"agree": 1, "disagree": 1, "too_close_to_tell": 1}, "mean_difference": -0.3, "mean_absolute_difference_as_percent_of_the_mean_size": 230.8, "mean_absolute_difference_in_changes_between_members_as_percent_of_their_mean_size": 100.0}, "r²SCAN against HSE06": {"on_each_member's_sign": {"agree": 1, "disagree": 0, "too_close_to_tell": 1}, "on_each_pair's_order": {"agree": 0, "disagree": 1}, "mean_difference": -0.305, "mean_absolute_difference_as_percent_of_the_mean_size": 554.5, "mean_absolute_difference_in_changes_between_members_as_percent_of_their_mean_size": 227.3}}}, {"quantity": "the level +1/0, in eV over the valence edge of 4H-SiC", "methods_and_checks": ["Plane-wave PAW DFT, with waves that fade out about a cutoff of 510 eV and end at 561, the one k-point (¼, ¼, ¼) and 0.01 eV of Gaussian smearing. The meta-GGA r²SCAN and the screened hybrid HSE06 each relaxed all the atoms, at a fixed lattice. Each cell is a periodic stack of 200 to 350 atoms or so, and a charge's images are corrected for in a model of layered dielectrics. Each charge has the lowest form that a search found near that site with the charge kept at the defect. Where a level lies outside the stack's gap, one of its charges is only metastable, and may lie several eV over a form that gives its carrier to the bands. A layer's band edges are calculated apart, in the same functional on a k-mesh, and lined up by the potential at its inner atoms. They are the bulk material's, and lack a thin layer's confinement, though a monolayer's are those of the lone sheet. A crystal's have r²SCAN's shift from spin–orbit coupling, which nothing else has, and a glass's lie in the tails of its bands. Against 10 measured levels of dangling bonds at Si and SiC under SiO₂, HSE06 was 0.58 eV off on average (28% of the gap). That failed our check, as it did no better between like cases than predicting no change. On Si its +1/0 levels were on average 0.31 eV too low (28%), and its 0/−1 levels 0.13 eV too high (12%). On SiC those of a C adatom over a second-layer C, which may not be the measured centre, were 2.01 eV too high (62%). On the hollow site, which was tried afterwards, its +1/0 level was 0.43 eV too low (13%), and its 0/−1 level 0.92 eV too high (28%). Against 46 measured levels of main-group defects in bulk crystals, placed in the middle of such stacks' channels, HSE06 gave a value for 43, and was 0.13 eV off on average (7% of the gap). That missed our marks, but beat predicting no change between like cases. Against 24 measured levels of transition metals placed likewise, HSE06 was 0.18 eV off on average (13% of the gap). That passed our check. Against 9 measured levels in insulators, which are less surely assigned, HSE06 gave a value for 7, and was 0.54 eV off on average (8% of the insulator's calculated gap), mostly too low. That missed our marks, but beat predicting no change between like cases. Against 36 measured valence offsets at insulators, HSE06 was 0.73 eV off on average (36% of their size), mostly too low. That missed our marks, but beat predicting no change between like cases. HSE06's isotropic hyperfine couplings were a median of 22% from 9 measured ones. That missed our marks, but beat predicting no change between like cases."], "members": [{"member": "6.4 Å into the 4H-SiC from interface 1, the Si face, (0001), of 4H-SiC under nitrided SiO₂ (at C91, which was bonded to four Si)", "HSE06": 0.4, "HISS": 0.57, "TASK": 0.15, "r²SCAN": 0.16}, {"member": "3.8 Å into the 4H-SiC from interface 1, the Si face, (0001), of 4H-SiC under nitrided SiO₂ (at C131, which was bonded to four Si)", "HSE06": 0.29, "HISS": 0.42, "TASK": 0.07, "r²SCAN": 0.07}, {"member": "0.7 Å into the 4H-SiC from interface 1, the Si face, (0001), of 4H-SiC under nitrided SiO₂ (at C156, which was bonded to four Si)", "note": "In HSE06 these atoms have left their sites in the clean stack, by up to 3.0 Å: in charge +4 and +3, Si284; in charge +2, +1 and 0, Si284 and N185. The energies and levels of such a charge include that rearrangement. In HSE06's charge +4 and +3 the defect's rebonding has left Si166 short of a bond, about 5 Å away and 1.2 Å into the 4H-SiC from interface 1, the Si face, (0001), of 4H-SiC under nitrided SiO₂. A carrier on such an atom counts as staying at the defect, but the place given and the model of the images don't follow it there. A cell of twice the area moves HSE06's energy of charge +4 by -0.23 eV, so the values aren't converged to better than that.", "HSE06": 1.35, "HISS": 1.79, "TASK": 1.1, "r²SCAN": 1.0}], "agreement": {"margin": 0.05, "HISS against HSE06": {"on_each_member's_sign": {"agree": 3, "disagree": 0}, "on_each_pair's_order": {"agree": 3, "disagree": 0}, "mean_difference": 0.247, "mean_absolute_difference_as_percent_of_the_mean_size": 36.3, "mean_absolute_difference_in_changes_between_members_as_percent_of_their_mean_size": 29.2}, "TASK against HSE06": {"on_each_member's_sign": {"agree": 3, "disagree": 0}, "on_each_pair's_order": {"agree": 3, "disagree": 0}, "mean_difference": -0.24, "mean_absolute_difference_as_percent_of_the_mean_size": 35.3, "mean_absolute_difference_in_changes_between_members_as_percent_of_their_mean_size": 2.8}, "r²SCAN against HSE06": {"on_each_member's_sign": {"agree": 3, "disagree": 0}, "on_each_pair's_order": {"agree": 3, "disagree": 0}, "mean_difference": -0.27, "mean_absolute_difference_as_percent_of_the_mean_size": 39.7, "mean_absolute_difference_in_changes_between_members_as_percent_of_their_mean_size": 12.3}}}, {"quantity": "the formation energy of charge +2, in eV, with atoms exchanged with their elements and the Fermi level at the valence edge of 4H-SiC", "methods_and_checks": ["Plane-wave PAW DFT, with waves that fade out about a cutoff of 510 eV and end at 561, the one k-point (¼, ¼, ¼) and 0.01 eV of Gaussian smearing. The meta-GGA r²SCAN and the screened hybrid HSE06 each relaxed all the atoms, at a fixed lattice. Each cell is a periodic stack of 200 to 350 atoms or so, and a charge's images are corrected for in a model of layered dielectrics. Each charge has the lowest form that a search found near that site with the charge kept at the defect. Where a level lies outside the stack's gap, one of its charges is only metastable, and may lie several eV over a form that gives its carrier to the bands. A layer's band edges are calculated apart, in the same functional on a k-mesh, and lined up by the potential at its inner atoms. They are the bulk material's, and lack a thin layer's confinement, though a monolayer's are those of the lone sheet. A crystal's have r²SCAN's shift from spin–orbit coupling, which nothing else has, and a glass's lie in the tails of its bands. Against 10 measured levels of dangling bonds at Si and SiC under SiO₂, HSE06 was 0.58 eV off on average (28% of the gap). That failed our check, as it did no better between like cases than predicting no change. On Si its +1/0 levels were on average 0.31 eV too low (28%), and its 0/−1 levels 0.13 eV too high (12%). On SiC those of a C adatom over a second-layer C, which may not be the measured centre, were 2.01 eV too high (62%). On the hollow site, which was tried afterwards, its +1/0 level was 0.43 eV too low (13%), and its 0/−1 level 0.92 eV too high (28%). Against 46 measured levels of main-group defects in bulk crystals, placed in the middle of such stacks' channels, HSE06 gave a value for 43, and was 0.13 eV off on average (7% of the gap). That missed our marks, but beat predicting no change between like cases. Against 24 measured levels of transition metals placed likewise, HSE06 was 0.18 eV off on average (13% of the gap). That passed our check. Against 9 measured levels in insulators, which are less surely assigned, HSE06 gave a value for 7, and was 0.54 eV off on average (8% of the insulator's calculated gap), mostly too low. That missed our marks, but beat predicting no change between like cases. Against 36 measured valence offsets at insulators, HSE06 was 0.73 eV off on average (36% of their size), mostly too low. That missed our marks, but beat predicting no change between like cases. HSE06's isotropic hyperfine couplings were a median of 22% from 9 measured ones. That missed our marks, but beat predicting no change between like cases."], "members": [{"member": "6.4 Å into the 4H-SiC from interface 1, the Si face, (0001), of 4H-SiC under nitrided SiO₂ (at C91, which was bonded to four Si)", "HSE06": 4.0, "HISS": 3.88, "r²SCAN": 4.53}, {"member": "3.8 Å into the 4H-SiC from interface 1, the Si face, (0001), of 4H-SiC under nitrided SiO₂ (at C131, which was bonded to four Si)", "HSE06": 3.82, "HISS": 3.79}, {"member": "0.7 Å into the 4H-SiC from interface 1, the Si face, (0001), of 4H-SiC under nitrided SiO₂ (at C156, which was bonded to four Si)", "note": "In HSE06 these atoms have left their sites in the clean stack, by up to 3.0 Å: in charge +4 and +3, Si284; in charge +2, +1 and 0, Si284 and N185. The energies and levels of such a charge include that rearrangement. In HSE06's charge +4 and +3 the defect's rebonding has left Si166 short of a bond, about 5 Å away and 1.2 Å into the 4H-SiC from interface 1, the Si face, (0001), of 4H-SiC under nitrided SiO₂. A carrier on such an atom counts as staying at the defect, but the place given and the model of the images don't follow it there. A cell of twice the area moves HSE06's energy of charge +4 by -0.23 eV, so the values aren't converged to better than that.", "HSE06": 1.74, "HISS": 1.43, "r²SCAN": 2.43}], "agreement": {"margin": 0.05, "all methods": {"on_each_member's_sign": {"agree": 3, "disagree": 0}, "on_each_pair's_order": {"agree": 3, "disagree": 0}}, "HISS against HSE06": {"on_each_member's_sign": {"agree": 3, "disagree": 0}, "on_each_pair's_order": {"agree": 3, "disagree": 0}, "mean_difference": -0.153, "mean_absolute_difference_as_percent_of_the_mean_size": 4.8, "mean_absolute_difference_in_changes_between_members_as_percent_of_their_mean_size": 12.4}, "r²SCAN against HSE06": {"on_each_member's_sign": {"agree": 2, "disagree": 0}, "on_each_pair's_order": {"agree": 1, "disagree": 0}, "mean_difference": 0.61, "mean_absolute_difference_as_percent_of_the_mean_size": 21.3, "mean_absolute_difference_in_changes_between_members_as_percent_of_their_mean_size": 7.1}}}, {"quantity": "the formation energy of charge +1, in eV, with atoms exchanged with their elements and the Fermi level at the valence edge of 4H-SiC", "methods_and_checks": ["Plane-wave PAW DFT, with waves that fade out about a cutoff of 510 eV and end at 561, the one k-point (¼, ¼, ¼) and 0.01 eV of Gaussian smearing. The meta-GGA r²SCAN and the screened hybrid HSE06 each relaxed all the atoms, at a fixed lattice. Each cell is a periodic stack of 200 to 350 atoms or so, and a charge's images are corrected for in a model of layered dielectrics. Each charge has the lowest form that a search found near that site with the charge kept at the defect. Where a level lies outside the stack's gap, one of its charges is only metastable, and may lie several eV over a form that gives its carrier to the bands. A layer's band edges are calculated apart, in the same functional on a k-mesh, and lined up by the potential at its inner atoms. They are the bulk material's, and lack a thin layer's confinement, though a monolayer's are those of the lone sheet. A crystal's have r²SCAN's shift from spin–orbit coupling, which nothing else has, and a glass's lie in the tails of its bands. Against 10 measured levels of dangling bonds at Si and SiC under SiO₂, HSE06 was 0.58 eV off on average (28% of the gap). That failed our check, as it did no better between like cases than predicting no change. On Si its +1/0 levels were on average 0.31 eV too low (28%), and its 0/−1 levels 0.13 eV too high (12%). On SiC those of a C adatom over a second-layer C, which may not be the measured centre, were 2.01 eV too high (62%). On the hollow site, which was tried afterwards, its +1/0 level was 0.43 eV too low (13%), and its 0/−1 level 0.92 eV too high (28%). Against 46 measured levels of main-group defects in bulk crystals, placed in the middle of such stacks' channels, HSE06 gave a value for 43, and was 0.13 eV off on average (7% of the gap). That missed our marks, but beat predicting no change between like cases. Against 24 measured levels of transition metals placed likewise, HSE06 was 0.18 eV off on average (13% of the gap). That passed our check. Against 9 measured levels in insulators, which are less surely assigned, HSE06 gave a value for 7, and was 0.54 eV off on average (8% of the insulator's calculated gap), mostly too low. That missed our marks, but beat predicting no change between like cases. Against 36 measured valence offsets at insulators, HSE06 was 0.73 eV off on average (36% of their size), mostly too low. That missed our marks, but beat predicting no change between like cases. HSE06's isotropic hyperfine couplings were a median of 22% from 9 measured ones. That missed our marks, but beat predicting no change between like cases."], "members": [{"member": "6.4 Å into the 4H-SiC from interface 1, the Si face, (0001), of 4H-SiC under nitrided SiO₂ (at C91, which was bonded to four Si)", "HSE06": 3.91, "HISS": 3.88, "r²SCAN": 4.26}, {"member": "3.8 Å into the 4H-SiC from interface 1, the Si face, (0001), of 4H-SiC under nitrided SiO₂ (at C131, which was bonded to four Si)", "HSE06": 3.54, "HISS": 3.53, "r²SCAN": 3.88}, {"member": "0.7 Å into the 4H-SiC from interface 1, the Si face, (0001), of 4H-SiC under nitrided SiO₂ (at C156, which was bonded to four Si)", "note": "In HSE06 these atoms have left their sites in the clean stack, by up to 3.0 Å: in charge +4 and +3, Si284; in charge +2, +1 and 0, Si284 and N185. The energies and levels of such a charge include that rearrangement. In HSE06's charge +4 and +3 the defect's rebonding has left Si166 short of a bond, about 5 Å away and 1.2 Å into the 4H-SiC from interface 1, the Si face, (0001), of 4H-SiC under nitrided SiO₂. A carrier on such an atom counts as staying at the defect, but the place given and the model of the images don't follow it there. A cell of twice the area moves HSE06's energy of charge +4 by -0.23 eV, so the values aren't converged to better than that.", "HSE06": 1.76, "HISS": 1.65, "r²SCAN": 2.02}], "agreement": {"margin": 0.05, "all methods": {"on_each_member's_sign": {"agree": 3, "disagree": 0}, "on_each_pair's_order": {"agree": 3, "disagree": 0}}, "HISS against HSE06": {"on_each_member's_sign": {"agree": 3, "disagree": 0}, "on_each_pair's_order": {"agree": 3, "disagree": 0}, "mean_difference": -0.05, "mean_absolute_difference_as_percent_of_the_mean_size": 1.6, "mean_absolute_difference_in_changes_between_members_as_percent_of_their_mean_size": 4.7}, "r²SCAN against HSE06": {"on_each_member's_sign": {"agree": 3, "disagree": 0}, "on_each_pair's_order": {"agree": 3, "disagree": 0}, "mean_difference": 0.317, "mean_absolute_difference_as_percent_of_the_mean_size": 10.3, "mean_absolute_difference_in_changes_between_members_as_percent_of_their_mean_size": 4.2}}}, {"quantity": "the formation energy of charge 0, in eV, with atoms exchanged with their elements", "methods_and_checks": ["Plane-wave PAW DFT, with waves that fade out about a cutoff of 510 eV and end at 561, the one k-point (¼, ¼, ¼) and 0.01 eV of Gaussian smearing. The meta-GGA r²SCAN and the screened hybrid HSE06 each relaxed all the atoms, at a fixed lattice. Each cell is a periodic stack of 200 to 350 atoms or so, and a charge's images are corrected for in a model of layered dielectrics. Each charge has the lowest form that a search found near that site with the charge kept at the defect. Where a level lies outside the stack's gap, one of its charges is only metastable, and may lie several eV over a form that gives its carrier to the bands. A layer's band edges are calculated apart, in the same functional on a k-mesh, and lined up by the potential at its inner atoms. They are the bulk material's, and lack a thin layer's confinement, though a monolayer's are those of the lone sheet. A crystal's have r²SCAN's shift from spin–orbit coupling, which nothing else has, and a glass's lie in the tails of its bands. Against 10 measured levels of dangling bonds at Si and SiC under SiO₂, HSE06 was 0.58 eV off on average (28% of the gap). That failed our check, as it did no better between like cases than predicting no change. On Si its +1/0 levels were on average 0.31 eV too low (28%), and its 0/−1 levels 0.13 eV too high (12%). On SiC those of a C adatom over a second-layer C, which may not be the measured centre, were 2.01 eV too high (62%). On the hollow site, which was tried afterwards, its +1/0 level was 0.43 eV too low (13%), and its 0/−1 level 0.92 eV too high (28%). Against 46 measured levels of main-group defects in bulk crystals, placed in the middle of such stacks' channels, HSE06 gave a value for 43, and was 0.13 eV off on average (7% of the gap). That missed our marks, but beat predicting no change between like cases. Against 24 measured levels of transition metals placed likewise, HSE06 was 0.18 eV off on average (13% of the gap). That passed our check. Against 9 measured levels in insulators, which are less surely assigned, HSE06 gave a value for 7, and was 0.54 eV off on average (8% of the insulator's calculated gap), mostly too low. That missed our marks, but beat predicting no change between like cases. Against 36 measured valence offsets at insulators, HSE06 was 0.73 eV off on average (36% of their size), mostly too low. That missed our marks, but beat predicting no change between like cases. HSE06's isotropic hyperfine couplings were a median of 22% from 9 measured ones. That missed our marks, but beat predicting no change between like cases."], "members": [{"member": "6.4 Å into the 4H-SiC from interface 1, the Si face, (0001), of 4H-SiC under nitrided SiO₂ (at C91, which was bonded to four Si)", "HSE06": 4.31, "HISS": 4.45, "r²SCAN": 4.42}, {"member": "3.8 Å into the 4H-SiC from interface 1, the Si face, (0001), of 4H-SiC under nitrided SiO₂ (at C131, which was bonded to four Si)", "HSE06": 3.83, "HISS": 3.95, "r²SCAN": 3.95}, {"member": "0.7 Å into the 4H-SiC from interface 1, the Si face, (0001), of 4H-SiC under nitrided SiO₂ (at C156, which was bonded to four Si)", "note": "In HSE06 these atoms have left their sites in the clean stack, by up to 3.0 Å: in charge +4 and +3, Si284; in charge +2, +1 and 0, Si284 and N185. The energies and levels of such a charge include that rearrangement. In HSE06's charge +4 and +3 the defect's rebonding has left Si166 short of a bond, about 5 Å away and 1.2 Å into the 4H-SiC from interface 1, the Si face, (0001), of 4H-SiC under nitrided SiO₂. A carrier on such an atom counts as staying at the defect, but the place given and the model of the images don't follow it there. A cell of twice the area moves HSE06's energy of charge +4 by -0.23 eV, so the values aren't converged to better than that.", "HSE06": 3.11, "HISS": 3.44, "r²SCAN": 3.02}], "agreement": {"margin": 0.05, "all methods": {"on_each_member's_sign": {"agree": 3, "disagree": 0}, "on_each_pair's_order": {"agree": 3, "disagree": 0}}, "HISS against HSE06": {"on_each_member's_sign": {"agree": 3, "disagree": 0}, "on_each_pair's_order": {"agree": 3, "disagree": 0}, "mean_difference": 0.197, "mean_absolute_difference_as_percent_of_the_mean_size": 5.2, "mean_absolute_difference_in_changes_between_members_as_percent_of_their_mean_size": 17.5}, "r²SCAN against HSE06": {"on_each_member's_sign": {"agree": 3, "disagree": 0}, "on_each_pair's_order": {"agree": 3, "disagree": 0}, "mean_difference": 0.0467, "mean_absolute_difference_as_percent_of_the_mean_size": 2.8, "mean_absolute_difference_in_changes_between_members_as_percent_of_their_mean_size": 17.5}}}]}